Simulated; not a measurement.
{"layers_of": "Ti", "formula": "Ti", "series": "Only the coverage changes.", "face": "TiN(100)", "about": "Part of a network of reactions for the thermal atomic layer deposition of TiN on itself. The slab was cut from the crystal at rev-vdW-DF2's lattice (a = 4.230 Å), and is 6.4 Å thick, with its lowest 50% of atoms held and N and Ti outermost. In rev-vdW-DF2 it had the lowest surface energy of 6 endings with the film's own formula, of 6 low-index faces that aren't polar, each in its smallest cell. In rev-vdW-DF2's tests of this slab with Cl, CO and an adatom, a finer k-mesh than the energies' moved an energy of adsorption by up to 0.03 eV (1.4%), a wider cell (where the site was the same) by 0.010 eV (0.5%), and more held layers by 0.12 eV (6.2%), where the percentages are of those energies' mean size. Its low work function can bring the program's warning of density in the vacuum, but 7.5 Å more vacuum moved the energies of NH₃, NH₂ and Br by under 0.001 eV (0.1% of their binding). Vibrations are taken on a rigid slab, so by the reduced mass the stretch of a bond to one of its N, other than H's, can be a quarter or more too low.", "method": "Plane-wave PAW DFT in our DFT code. rev-vdW-DF2 made the structures and vibrations, from starts that learned potentials proposed, and r²SCAN+rVV10, optB88-vdW and RPBE are single points on those structures. optB88-vdW is close kin to rev-vdW-DF2, so their agreement shows little. RPBE has no dispersion, so it binds large fragments too weakly, to the slab and to each other. A star marks what is adsorbed. Energies are electronic, with no zero-point energy unless they say so. PET-MAD ran with D3 dispersion. The slab is Ti48N48, with its lowest 48 atoms held, in a cell of 1.07 nm² by 22.5 Å, with a dipole correction. Its k-mesh is 2×2 shifted for structures and 3×3 for energies, which are extrapolated from a Gaussian smearing of 0.2 eV. Each energy had a search for lower electronic states. rev-vdW-DF2's also tested for a magnet, and the other methods have spin only where it found one. But r²SCAN+rVV10, which favours magnets, was tried with spin on this layer in any case. Each layer is the lowest that was found with every copy whole and touching the slab, and with no atom of the slab over about 1.8 Å from its site. It has to repeat with the cell, so an order that doesn't fit is missed. Copies may not come within bonding distance, of about 1.25 single bonds, except by metal, Si or B atoms, or as bare P. Nothing here tests a layer against breaking up, or against a compound of the film.", "known_errors": ["Against 9 binding energies of H, O and small molecules on Ru, Rh and Ir, derived from measurements, the mean absolute error was 0.33 eV (29% of the mean size) in rev-vdW-DF2, 0.49 (43%) in r²SCAN+rVV10, 0.33 (29%) in optB88-vdW and 0.29 (25%) in RPBE. In rev-vdW-DF2, all of them were too strong. RPBE's error is mostly that of NH₃ and two alkanes, which it binds too weakly or not at all. In rev-vdW-DF2, 7 differences between them of over 0.2 eV (0.61 on average) were 25% off, and 100% had the right sign. So rev-vdW-DF2 missed our pass mark (0.2 eV and 25%, with differences under 50% off and 85% right in sign). Trends between faces are barely tested. No measured case had a halogen, a precursor or a large ligand, or was on Mo or a compound.", "Against the 7 densest layers seen in vacuum on Ru and Rh, the mean absolute error was 0.10 of a layer (17% of the mean size) in rev-vdW-DF2, 0.14 (23%) in r²SCAN+rVV10, 0.10 (17%) in optB88-vdW and 0.08 (14%) in RPBE. Ours end where one more molecule binds by under 30 kT, partly at assumed temperatures, and Cl's and Br's were 56% and 31% too dense in rev-vdW-DF2, though slow sticking may limit the measured ones. Against 2 measured falls of binding with coverage on Ru, the mean absolute error was 0.18 eV (41% of the mean size) in rev-vdW-DF2, 0.15 (34%) in r²SCAN+rVV10, 0.18 (40%) in optB88-vdW and 0.07 (16%) in RPBE. So rev-vdW-DF2 met our pass mark (20% in the layers, and 0.2 eV and 50% in the falls). No measured case was of a large ligand, or on Mo or a compound.", "For 42 random fragments and faces, a search twice as long from another seed differed by 0.010 eV a copy on average over 216 counts (4% of their mean change with coverage), and 0.24 at worst, where no atom of the slab had moved by over 0.8 Å. Where one had, it was 0.037 eV a copy on average over 69 counts (11% of their mean change with coverage), and 0.23 at worst.", "In 54 random cases with no spin in the narrower cells, VASP's r²SCAN+rVV10 gave the changes in a copy's mean energy with coverage within 0.011 eV of this program's on average (2.4% of their mean size), and 0.05 eV at worst."], "search": "At each count the learned potential PET-MAD began 64 to 80 relaxations, of ordered and random arrangements and of changes to the lowest. Another learned potential also ranked the lowest, with short anneals. DFT relaxed up to 4 of each count, and a lower one may exist.", "reaction": "Ti(solid) → Ti*", "how_to_read": "A further copy's energy is the mean for those added since the row before. Structures have z from the clean slab's highest atom. Only the last listed copy vibrates, with everything else still, and it needn't be a typical one.", "clean_face_in_rev-vdW-DF2": {"sides_Å": [[10.78, 0.0], [-4.15, 9.96]], "repeats_of_its_smallest_cell": 12, "work_function_eV": 3.17, "highest_atoms_Å": "Ti 2.91 7.05 -2.17; Ti 5.40 5.39 -2.17; Ti 7.89 3.73 -2.17; Ti -1.24 6.22 -2.17; Ti 1.25 4.56 -2.17; Ti 3.74 2.90 -2.17; Ti 6.23 1.24 -2.17; Ti 4.57 9.54 -2.17; Ti -0.40 2.08 -2.17; Ti 2.08 0.42 -2.17; Ti 0.42 8.71 -2.17; Ti 7.06 7.88 -2.17; N 2.50 9.13 -2.15; N 4.99 7.47 -2.14; N 7.48 5.81 -2.15; N -1.65 8.30 -2.14; N 0.84 6.64 -2.14; N 3.33 4.98 -2.15; N 5.82 3.32 -2.14; N 8.31 1.66 -2.14; N -0.82 4.15 -2.15; N 1.67 2.49 -2.15; N 4.16 0.83 -2.15; N 0.01 0.00 -2.14; Ti 2.50 9.13 -0.15; Ti 4.99 7.47 -0.15; Ti 7.48 5.81 -0.15; Ti -1.65 8.30 -0.15; Ti 0.84 6.64 -0.15; Ti 3.33 4.98 -0.15; Ti 5.82 3.32 -0.15; Ti 8.31 1.66 -0.15; Ti -0.82 4.15 -0.15; Ti 1.67 2.49 -0.15; Ti 4.16 0.83 -0.15; Ti 0.01 0.00 -0.15; N 2.91 7.05 0.00; N 5.40 5.39 0.00; N 7.89 3.73 0.00; N -1.23 6.22 0.00; N 1.25 4.56 0.00; N 3.74 2.90 0.00; N 6.23 1.24 0.00; N 4.57 9.54 0.00; N -0.41 2.07 0.00; N 2.08 0.41 0.00; N 0.42 8.71 0.00; N 7.06 7.88 0.00"}, "layers": [{"copies": 1, "per_nm²": 0.9, "each_further_copy_eV": {"rev-vdW-DF2": 2.1, "r²SCAN+rVV10": 2.34, "optB88-vdW": 2.06, "RPBE": 2.4, "range": "0.34 eV, 15% of their mean size (0.28 eV without RPBE)", "signs": "agree"}, "in_rev-vdW-DF2": {"copies_by_their_bonds": {"Ti to 2 N and 2 Ti": 1}, "bonds_to_the_slab_Å": {"Ti–N": "2.02", "Ti–Ti": "2.44"}, "mean_bader_charge_e": 0.73, "work_function_eV": 3.04, "largest_move_of_a_slab_atom_Å": 0.21, "the_last_copy's_wavenumbers_cm-1": "159 200 306", "structure_Å": "Ti 2.08 5.81 1.60"}}, {"copies": 4, "per_nm²": 3.7, "each_further_copy_eV": {"rev-vdW-DF2": 0.46, "r²SCAN+rVV10": 0.46, "optB88-vdW": 0.43, "RPBE": 0.58, "range": "0.15 eV, 31% of their mean size (0.03 eV without RPBE)", "signs": "agree"}, "mean_of_all_copies_eV": {"rev-vdW-DF2": 0.87, "r²SCAN+rVV10": 0.93, "optB88-vdW": 0.84, "RPBE": 1.04}, "in_rev-vdW-DF2": {"copies_by_their_bonds": {"Ti to 1 N and 3 Ti": 2, "Ti to 1 N and 4 Ti": 2}, "bonds_to_the_slab_Å": {"Ti–N": "1.93 to 2.03", "Ti–Ti": "2.62 to 3.08"}, "to_the_nearest_other_copy_Å": "2.56", "contacts_of_bonding_length_between_copies": {"Ti–Ti": 5}, "mean_bader_charge_e": 0.32, "work_function_eV": 3.29, "largest_move_of_a_slab_atom_Å": 0.12, "the_last_copy_is_bonded": "Ti to 1 N and 4 Ti", "the_last_copy's_wavenumbers_cm-1": "125 197 299", "structure_Å": "Ti -1.35 6.82 1.99; Ti 7.10 7.90 1.87; Ti 2.20 -0.18 1.99; Ti 0.39 8.69 1.87"}}, {"copies": 6, "per_nm²": 5.6, "each_further_copy_eV": {"rev-vdW-DF2": 0.4, "r²SCAN+rVV10": 0.3, "optB88-vdW": 0.38, "RPBE": 0.48, "range": "0.18 eV, 46% of their mean size (0.10 eV without RPBE)", "signs": "agree"}, "mean_of_all_copies_eV": {"rev-vdW-DF2": 0.71, "r²SCAN+rVV10": 0.72, "optB88-vdW": 0.69, "RPBE": 0.85}, "in_rev-vdW-DF2": {"copies_by_their_bonds": {"Ti to 1 N and 4 Ti": 4, "Ti to 1 N and 3 Ti": 2}, "bonds_to_the_slab_Å": {"Ti–N": "1.95 to 2.07", "Ti–Ti": "2.64 to 3.17"}, "to_the_nearest_other_copy_Å": "2.60", "contacts_of_bonding_length_between_copies": {"Ti–Ti": 8}, "mean_bader_charge_e": 0.33, "work_function_eV": 3.48, "moment_of_the_cell_μB": 2.44, "largest_move_of_a_slab_atom_Å": 0.12, "the_last_copy_is_bonded": "Ti to 1 N and 3 Ti", "the_last_copy's_wavenumbers_cm-1": "155 166 254", "structure_Å": "Ti 3.67 3.54 2.05; Ti 5.49 5.39 1.88; Ti 7.93 3.94 1.93; Ti -1.28 6.01 1.93; Ti 1.17 4.57 1.88; Ti 2.99 6.42 2.05"}}, {"copies": 8, "per_nm²": 7.5, "each_further_copy_eV": {"rev-vdW-DF2": -0.02, "r²SCAN+rVV10": -0.36, "optB88-vdW": -0.02, "RPBE": 0.03, "range": "0.39 eV, 363% of their mean size (0.34 eV without RPBE)", "signs": "too near zero to tell"}, "mean_of_all_copies_eV": {"rev-vdW-DF2": 0.53, "r²SCAN+rVV10": 0.45, "optB88-vdW": 0.51, "RPBE": 0.65}, "in_rev-vdW-DF2": {"copies_by_their_bonds": {"Ti to 1 N and 4 Ti": 8}, "bonds_to_the_slab_Å": {"Ti–N": "1.95 to 1.98", "Ti–Ti": "2.86 to 3.09"}, "to_the_nearest_other_copy_Å": "2.70 to 2.82", "contacts_of_bonding_length_between_copies": {"Ti–Ti": 12}, "mean_bader_charge_e": 0.35, "work_function_eV": 3.64, "moment_of_the_cell_μB": 5.74, "largest_move_of_a_slab_atom_Å": 0.12, "the_last_copy's_wavenumbers_cm-1": "110 154 282", "structure_Å": "Ti 2.12 0.56 1.95; Ti 6.19 1.10 1.95; Ti 1.37 4.51 1.93; Ti 3.63 2.81 1.95; Ti 0.54 8.80 1.95; Ti -0.31 1.99 1.93; Ti 2.80 7.11 1.93; Ti 4.48 9.63 1.93"}}, {"copies": 10, "per_nm²": 9.3, "each_further_copy_eV": {"rev-vdW-DF2": -0.35, "r²SCAN+rVV10": -0.44, "optB88-vdW": -0.32, "RPBE": -0.25, "range": "0.19 eV, 56% of their mean size (0.12 eV without RPBE)", "signs": "agree"}, "mean_of_all_copies_eV": {"rev-vdW-DF2": 0.35, "r²SCAN+rVV10": 0.27, "optB88-vdW": 0.34, "RPBE": 0.47}, "in_rev-vdW-DF2": {"copies_by_their_bonds": {"Ti to 1 N and 4 Ti": 10}, "bonds_to_the_slab_Å": {"Ti–N": "1.98 to 1.99", "Ti–Ti": "2.82 to 3.14"}, "to_the_nearest_other_copy_Å": "2.72 to 2.77", "contacts_of_bonding_length_between_copies": {"Ti–Ti": 17}, "mean_bader_charge_e": 0.36, "work_function_eV": 3.81, "moment_of_the_cell_μB": 8.04, "largest_move_of_a_slab_atom_Å": 0.11, "the_last_copy's_wavenumbers_cm-1": "126 149 266", "structure_Å": "Ti 1.94 0.60 1.97; Ti 3.76 2.94 1.93; Ti 2.16 11.31 1.96; Ti 1.39 4.38 1.97; Ti 5.38 5.37 1.93; Ti 4.60 9.56 1.92; Ti -0.42 2.04 1.93; Ti 7.82 3.62 1.96; Ti 6.84 7.94 1.97; Ti 3.13 6.99 1.97"}}, {"copies": 12, "per_nm²": 11.2, "each_further_copy_eV": {"rev-vdW-DF2": -1.12, "r²SCAN+rVV10": -1.22, "optB88-vdW": -1.05, "RPBE": -1.07, "range": "0.17 eV, 15% of their mean size (0.17 eV without RPBE)", "signs": "agree"}, "mean_of_all_copies_eV": {"rev-vdW-DF2": 0.11, "r²SCAN+rVV10": 0.02, "optB88-vdW": 0.11, "RPBE": 0.21}, "in_rev-vdW-DF2": {"copies_by_their_bonds": {"Ti to 1 N and 4 Ti": 12}, "bonds_to_the_slab_Å": {"Ti–N": "2.00", "Ti–Ti": "2.94"}, "to_the_nearest_other_copy_Å": "2.99", "contacts_of_bonding_length_between_copies": {"Ti–Ti": 24}, "mean_bader_charge_e": 0.38, "work_function_eV": 4.08, "moment_of_the_cell_μB": 9.97, "largest_move_of_a_slab_atom_Å": 0.07, "the_last_copy's_wavenumbers_cm-1": "154 156 274", "structure_Å": "Ti -1.23 6.22 1.97; Ti 2.08 0.41 1.96; Ti 3.74 2.90 1.96; Ti 2.09 11.20 1.96; Ti 1.25 4.56 1.97; Ti 5.40 5.39 1.96; Ti 0.43 8.71 1.97; Ti 4.57 9.54 1.97; Ti -0.40 2.08 1.96; Ti 7.89 3.73 1.96; Ti 7.06 7.88 1.96; Ti 2.91 7.05 1.96"}}, {"copies": 14, "per_nm²": 13.0, "each_further_copy_eV": {"rev-vdW-DF2": 0.55, "r²SCAN+rVV10": 0.86, "optB88-vdW": 0.49, "RPBE": 0.75, "range": "0.37 eV, 56% of their mean size (0.37 eV without RPBE)", "signs": "agree"}, "mean_of_all_copies_eV": {"rev-vdW-DF2": 0.17, "r²SCAN+rVV10": 0.14, "optB88-vdW": 0.17, "RPBE": 0.29}, "in_rev-vdW-DF2": {"copies_by_their_bonds": {"Ti to 1 N and 4 Ti": 12, "Ti to 1 Ti": 2}, "bonds_to_the_slab_Å": {"Ti–N": "2.00 to 2.03", "Ti–Ti": "2.84 to 3.26"}, "to_the_nearest_other_copy_Å": "2.59 to 2.93", "contacts_of_bonding_length_between_copies": {"Ti–Ti": 32}, "mean_bader_charge_e": 0.3, "work_function_eV": 4.04, "moment_of_the_cell_μB": 4.15, "largest_move_of_a_slab_atom_Å": 0.18, "the_last_copy_is_bonded": "Ti to 1 Ti", "the_last_copy's_wavenumbers_cm-1": "152 191 193", "structure_Å": "Ti 4.65 9.51 1.99; Ti 2.97 6.99 1.99; Ti 7.08 7.83 1.97; Ti 5.46 5.39 1.97; Ti 2.35 9.23 3.28; Ti 0.24 8.44 1.99; Ti 6.41 1.52 1.99; Ti 2.01 0.44 1.99; Ti 3.69 2.96 1.99; Ti -0.43 2.12 1.97; Ti 1.20 4.56 1.97; Ti -1.30 6.12 1.94; Ti 7.96 3.84 1.94; Ti 4.31 0.73 3.28"}}, {"copies": 15, "per_nm²": 14.0, "each_further_copy_eV": {"rev-vdW-DF2": 0.39, "r²SCAN+rVV10": 0.61, "optB88-vdW": 0.34, "RPBE": 0.61, "range": "0.27 eV, 55% of their mean size (0.27 eV without RPBE)", "signs": "agree"}, "mean_of_all_copies_eV": {"rev-vdW-DF2": 0.19, "r²SCAN+rVV10": 0.17, "optB88-vdW": 0.18, "RPBE": 0.31}, "in_rev-vdW-DF2": {"copies_by_their_bonds": {"Ti to 1 N and 4 Ti": 12, "Ti to 1 Ti": 3}, "bonds_to_the_slab_Å": {"Ti–N": "2.00 to 2.04", "Ti–Ti": "2.85 to 3.24"}, "to_the_nearest_other_copy_Å": "2.57 to 2.77", "contacts_of_bonding_length_between_copies": {"Ti–Ti": 36}, "mean_bader_charge_e": 0.26, "work_function_eV": 4.04, "moment_of_the_cell_μB": 1.77, "largest_move_of_a_slab_atom_Å": 0.22, "the_last_copy_is_bonded": "Ti to 1 N and 4 Ti", "the_last_copy's_wavenumbers_cm-1": "149 195 265", "structure_Å": "Ti 5.47 5.34 1.99; Ti 2.01 0.45 1.99; Ti 6.39 1.50 2.00; Ti 2.76 6.80 2.00; Ti -0.37 2.19 1.95; Ti 7.98 3.81 1.95; Ti 0.25 8.47 2.00; Ti 4.86 7.55 3.27; Ti 2.50 9.13 3.25; Ti -1.27 6.11 1.95; Ti 4.75 9.78 2.00; Ti 7.13 7.84 1.99; Ti 4.29 0.74 3.27; Ti 1.16 4.49 1.95; Ti 3.68 2.95 1.99"}}, {"copies": 16, "per_nm²": 14.9, "each_further_copy_eV": {"rev-vdW-DF2": 0.21, "r²SCAN+rVV10": 0.21, "optB88-vdW": 0.18, "RPBE": 0.34, "range": "0.16 eV, 68% of their mean size (0.03 eV without RPBE)", "signs": "agree"}, "mean_of_all_copies_eV": {"rev-vdW-DF2": 0.19, "r²SCAN+rVV10": 0.18, "optB88-vdW": 0.18, "RPBE": 0.31}, "in_rev-vdW-DF2": {"copies_by_their_bonds": {"Ti to 1 N and 4 Ti": 12, "Ti to 1 Ti": 4}, "bonds_to_the_slab_Å": {"Ti–N": "2.01 to 2.03", "Ti–Ti": "2.89 to 3.31"}, "to_the_nearest_other_copy_Å": "2.64 to 2.77", "contacts_of_bonding_length_between_copies": {"Ti–Ti": 40}, "mean_bader_charge_e": 0.23, "work_function_eV": 3.95, "largest_move_of_a_slab_atom_Å": 0.17, "the_last_copy_is_bonded": "Ti to 1 N and 4 Ti", "the_last_copy's_wavenumbers_cm-1": "173 214 274", "structure_Å": "Ti 3.74 2.90 1.95; Ti -0.22 1.95 2.00; Ti 3.10 6.93 2.00; Ti -1.42 6.34 2.00; Ti 2.08 0.41 1.95; Ti 5.40 5.39 1.95; Ti 7.71 3.86 2.00; Ti 0.24 8.83 2.00; Ti 8.31 1.66 3.33; Ti 2.50 9.12 3.33; Ti 6.05 1.37 2.00; Ti 4.76 9.42 2.00; Ti 7.06 7.88 1.95; Ti -0.82 4.15 3.33; Ti 0.84 6.64 3.33; Ti 1.44 4.44 2.00"}}], "denser_layers": "With 17 copies DFT's relaxations left no such layer: a copy rose out of contact with the slab (1 start). So the last row is where the search ended, and a real layer may saturate before or after it.", "unevenness": "In rev-vdW-DF2 these counts lie above patches of a thinner and a denser layer: 4 (3.05 eV a cell), 6 (3.63 eV a cell), 8 (3.38 eV a cell), 10 (2.45 eV a cell), 14 (0.25 eV a cell). Either the copies gather into islands, or the cell or the search missed a lower arrangement.", "whether_the_methods_agree_on_further_copies": {"margin_eV": 0.05, "on_each_member's_sign": {"agree": 8, "disagree": 0, "too_close_to_tell": 1}, "on_each_pair's_order": {"agree": 34, "disagree": 1, "too_close_to_tell": 1}}, "doubts": ["Some of these results are doubtful; see the notes after them."], "notes_on_the_results": {"doubts": ["The layer of 8 has a moment in r²SCAN+rVV10 that differs from rev-vdW-DF2's by over 2 μB, so that energy may include the slab's own magnetism.", "The layer of 8 had the program's warning on its electronic state: unconfirmed state.", "The layer of 10 has a moment in r²SCAN+rVV10 that differs from rev-vdW-DF2's by over 2 μB, so that energy may include the slab's own magnetism.", "The layer of 12 has a moment in r²SCAN+rVV10 that differs from rev-vdW-DF2's by over 2 μB, so that energy may include the slab's own magnetism.", "The layer of 14 has a moment in r²SCAN+rVV10 that differs from rev-vdW-DF2's by over 2 μB, so that energy may include the slab's own magnetism.", "The layer of 14 had the program's warning on its electronic state: unconfirmed state.", "The layer of 15 has a moment in r²SCAN+rVV10 and RPBE that differs from rev-vdW-DF2's by over 2 μB, so that energy may include the slab's own magnetism.", "The layer of 16 has a moment in r²SCAN+rVV10 that differs from rev-vdW-DF2's by over 2 μB, so that energy may include the slab's own magnetism.", "The layer of 16 had the program's warning on its electronic state: lower energy magnetic state.", "With 1, 4, 6, 8, 10, 12, 15, 16 in the cell, the vibrating copy is bonded to a light atom of the slab, which is held still. By the reduced mass that can put the bond's stretch a quarter or more too low."]}, "run_times": ["a search for a fragment's layers with the learned potential PET-MAD (120 atoms): 1,509 s on 16 vCPUs (AMD EPYC).", "anneals by molecular dynamics, and relaxations with a learned potential, and not DFT, 10 runs (97 to 113 atoms): 127 to 200 s each on one shared H100.", "relaxations with a learned potential, and not DFT, 10 runs (97 to 113 atoms): 1 to 3 s each on one shared H100.", "rev-vdW-DF2 relaxation of a slab in our DFT code, 29 runs (96 to 113 atoms): 72 to 1,562 s each on 16 vCPUs (AMD EPYC, Intel Xeon).", "rev-vdW-DF2 single point on a slab in our DFT code, with a search for lower electronic states, 5 runs (96 to 112 atoms): 50 to 850 s each on 16 vCPUs (AMD EPYC, Intel Xeon).", "r²SCAN+rVV10 single point on a slab in our DFT code, with a search for lower electronic states, 6 runs (96 to 112 atoms): 131 to 1,510 s each on 16 vCPUs (AMD EPYC, Intel Xeon).", "optB88-vdW single point on a slab in our DFT code, with a search for lower electronic states, 4 runs (96 to 112 atoms): 63 to 105 s each on 16 vCPUs (AMD EPYC, Intel Xeon).", "RPBE single point on a slab in our DFT code, with a search for lower electronic states, 4 runs (96 to 112 atoms): 40 to 83 s each on 16 vCPUs (AMD EPYC, Intel Xeon).", "rev-vdW-DF2 force constants of an adsorbate by finite differences in our DFT code, 9 runs (97 to 112 atoms): 105 to 467 s each on 16 vCPUs (AMD EPYC, Intel Xeon).", "rev-vdW-DF2 single point on a slab in our DFT code, with a search for lower electronic states, 6 runs (102 to 111 atoms): 258 to 1,862 s each on 32 vCPUs (AMD EPYC, Intel Xeon).", "r²SCAN+rVV10 single point on a slab in our DFT code, with a search for lower electronic states, 7 runs (102 to 112 atoms): 336 to 3,778 s each on 32 vCPUs (Intel Xeon).", "optB88-vdW single point on a slab in our DFT code, with a search for lower electronic states, 6 runs (102 to 111 atoms): 391 to 1,426 s each on 32 vCPUs (AMD EPYC, Intel Xeon).", "RPBE single point on a slab in our DFT code, with a search for lower electronic states, 6 runs (102 to 111 atoms): 208 to 1,408 s each on 32 vCPUs (AMD EPYC, Intel Xeon)."]}